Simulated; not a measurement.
{"formula": "Ti2IrPd", "space_group": "Fm-3m", "property": "Bader charges", "method": {"name": "r²SCAN, with Bader's analysis of the density", "program": "our DFT code", "known_error": "In our tests on over 100 crystals, our DFT code's and VASP's mean charges of an element differed by 0.01 e in the median, and by about 0.3 e at most, in perchlorates, where our DFT code's match a calculation with all the electrons."}, "notes": ["A Bader charge is not an oxidation state: in a salt it's usually smaller, and in an alloy it also counts how the atoms share the space.", "Our own script averages the atoms' charges, and gives any maximum of the density on a bond between two like atoms of a non-metal or metalloid to those atoms.", "Electrons between the atoms, as in an electride, count as an atom's unless the density has a maximum there.", "The values leave out spin–orbit coupling."], "structure": {"cell": {"a": 6.248}, "sites": [["Ti", "8c", 0.25, 0.25, 0.25], ["Ir", "4a", 0, 0, 0], ["Pd", "4b", 0.5, 0.5, 0.5]], "relaxed_in": "r²SCAN", "starting_structure": "a calculated one from the Alexandria database"}, "values": {"mean_charges_e": {"Ti": 1.51, "Ir": -1.98, "Pd": -1.03}, "mean_basin_volumes_Å3": {"Ti": 9.5, "Ir": 23.6, "Pd": 18.4}}, "ground_state": {"method": "r²SCAN", "program": "our DFT code", "energy_above_hull_meV_per_atom": 58, "magnetic_order": "none"}, "run_times": {"this_property": ["Our DFT code, r²SCAN single point with Bader charges (4 atoms, 15×15×15 k-mesh): 11 s on 4 vCPUs (Intel Xeon)."]}}